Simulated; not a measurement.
{"series": "Ions by the loss of X from SiF2ClX, in the gas", "what_changes": "the ligand X", "about": "These values are gathered from the members' own records, and the series may have further members that aren't given here. A pair of members is compared in the methods that have both. The methods disagree on it if two put it in opposite orders, each by more than any stated margin, and it's otherwise too close to tell if one is within that margin. Signs are counted likewise. A percentage is null where the mean size is within the margin. Agreement between methods doesn't show that they're right.", "quantities": [{"quantity": "the threshold at 0 K of dissociative attachment, with the electron on what is lost, in eV", "methods_and_checks": ["A threshold is the least energy that an electron has to bring for the parts at rest, with no barrier or resonance calculated, and a negative one means that the step gives out energy. Single points in PySCF, in a triple-zeta basis with diffuse functions (quadruple zeta for CCSD(T)), on ωB97X-D3(BJ) structures, with a shared spin–orbit shift and, unless the value is vertical, zero-point energy. A member may never have been made. Each ion has the lowest form that any start reached. Other isomers weren't searched for, and may lie lower. Thresholds of attachment aren't checked against measurements."], "members": [{"member": "e⁻ + SiHF2Cl → SiF2Cl + H⁻ (X = H)", "ωB97M-V": 3.39, "PBE0-D3(BJ)": 3.33, "r²SCAN-D4": 3.24, "B2GP-PLYP-D3(BJ)": 3.54, "CCSD(T)": 3.45}, {"member": "e⁻ + SiF2ClBr → SiF2Cl + Br⁻ (X = Br)", "ωB97M-V": 0.91, "PBE0-D3(BJ)": 0.8, "r²SCAN-D4": 0.74, "B2GP-PLYP-D3(BJ)": 0.85, "CCSD(T)": 0.89}, {"member": "e⁻ + SiF2ClI → SiF2Cl + I⁻ (X = I)", "ωB97M-V": 0.36, "PBE0-D3(BJ)": 0.28, "r²SCAN-D4": 0.19, "B2GP-PLYP-D3(BJ)": 0.35, "CCSD(T)": 0.33}], "agreement": {"margin": 0.05, "all methods": {"on_each_member's_sign": {"agree": 3, "disagree": 0}, "on_each_pair's_order": {"agree": 3, "disagree": 0}}, "PBE0-D3(BJ) against ωB97M-V": {"on_each_member's_sign": {"agree": 3, "disagree": 0}, "on_each_pair's_order": {"agree": 3, "disagree": 0}, "mean_difference": -0.0833, "mean_absolute_difference_as_percent_of_the_mean_size": 5.4, "mean_absolute_difference_in_changes_between_members_as_percent_of_their_mean_size": 1.7}, "r²SCAN-D4 against ωB97M-V": {"on_each_member's_sign": {"agree": 3, "disagree": 0}, "on_each_pair's_order": {"agree": 3, "disagree": 0}, "mean_difference": -0.163, "mean_absolute_difference_as_percent_of_the_mean_size": 10.5, "mean_absolute_difference_in_changes_between_members_as_percent_of_their_mean_size": 0.7}, "B2GP-PLYP-D3(BJ) against ωB97M-V": {"on_each_member's_sign": {"agree": 3, "disagree": 0}, "on_each_pair's_order": {"agree": 3, "disagree": 0}, "mean_difference": 0.0267, "mean_absolute_difference_as_percent_of_the_mean_size": 4.7, "mean_absolute_difference_in_changes_between_members_as_percent_of_their_mean_size": 6.9}, "CCSD(T) against ωB97M-V": {"on_each_member's_sign": {"agree": 3, "disagree": 0}, "on_each_pair's_order": {"agree": 3, "disagree": 0}, "mean_difference": 0.00333, "mean_absolute_difference_as_percent_of_the_mean_size": 2.4, "mean_absolute_difference_in_changes_between_members_as_percent_of_their_mean_size": 3.0}}}, {"quantity": "the threshold at 0 K of dissociative ionisation, in eV", "methods_and_checks": ["A threshold is the least energy that an electron has to bring for the parts at rest, with no barrier or resonance calculated, and a negative one means that the step gives out energy. Single points in PySCF, in a triple-zeta basis with diffuse functions (quadruple zeta for CCSD(T)), on ωB97X-D3(BJ) structures, with a shared spin–orbit shift and, unless the value is vertical, zero-point energy. A member may never have been made. Each ion has the lowest form that any start reached. Other isomers weren't searched for, and may lie lower. The check that follows covers only the members that are marked as within it. On 16 measured thresholds of dissociative ionisation (of halomethanes, three hydrides and three carbonyls), ωB97M-V is off by a mean of 0.25 eV (2.1%), which passes the limit of 3% that was set beforehand, as do its trends."], "members": [{"member": "e⁻ + SiHF2Cl → SiF2Cl⁺ + H + 2 e⁻ (X = H)", "ωB97M-V": 12.6, "PBE0-D3(BJ)": 12.59, "r²SCAN-D4": 12.6, "B2GP-PLYP-D3(BJ)": 12.59, "CCSD(T)": 12.69}, {"member": "e⁻ + SiF2ClBr → SiF2Cl⁺ + Br + 2 e⁻ (X = Br)", "ωB97M-V": 12.59, "PBE0-D3(BJ)": 12.73, "r²SCAN-D4": 12.76, "B2GP-PLYP-D3(BJ)": 12.62, "CCSD(T)": 12.67}, {"member": "e⁻ + SiF2ClI → SiF2Cl⁺ + I + 2 e⁻ (X = I)", "ωB97M-V": 11.73, "PBE0-D3(BJ)": 11.92, "r²SCAN-D4": 11.89, "B2GP-PLYP-D3(BJ)": 11.8, "CCSD(T)": 11.79}], "agreement": {"margin": 0.05, "all methods": {"on_each_member's_sign": {"agree": 3, "disagree": 0}, "on_each_pair's_order": {"agree": 2, "disagree": 0, "too_close_to_tell": 1}}, "PBE0-D3(BJ) against ωB97M-V": {"on_each_member's_sign": {"agree": 3, "disagree": 0}, "on_each_pair's_order": {"agree": 2, "disagree": 0, "too_close_to_tell": 1}, "mean_difference": 0.107, "mean_absolute_difference_as_percent_of_the_mean_size": 0.9, "mean_absolute_difference_in_changes_between_members_as_percent_of_their_mean_size": 23.0}, "r²SCAN-D4 against ωB97M-V": {"on_each_member's_sign": {"agree": 3, "disagree": 0}, "on_each_pair's_order": {"agree": 2, "disagree": 0, "too_close_to_tell": 1}, "mean_difference": 0.11, "mean_absolute_difference_as_percent_of_the_mean_size": 0.9, "mean_absolute_difference_in_changes_between_members_as_percent_of_their_mean_size": 19.5}, "B2GP-PLYP-D3(BJ) against ωB97M-V": {"on_each_member's_sign": {"agree": 3, "disagree": 0}, "on_each_pair's_order": {"agree": 2, "disagree": 0, "too_close_to_tell": 1}, "mean_difference": 0.03, "mean_absolute_difference_as_percent_of_the_mean_size": 0.3, "mean_absolute_difference_in_changes_between_members_as_percent_of_their_mean_size": 9.2}, "CCSD(T) against ωB97M-V": {"on_each_member's_sign": {"agree": 3, "disagree": 0}, "on_each_pair's_order": {"agree": 2, "disagree": 0, "too_close_to_tell": 1}, "mean_difference": 0.0767, "mean_absolute_difference_as_percent_of_the_mean_size": 0.6, "mean_absolute_difference_in_changes_between_members_as_percent_of_their_mean_size": 3.4}}}, {"quantity": "the threshold at 0 K of dissociative attachment, with the electron on what remains, in eV", "methods_and_checks": ["A threshold is the least energy that an electron has to bring for the parts at rest, with no barrier or resonance calculated, and a negative one means that the step gives out energy. Single points in PySCF, in a triple-zeta basis with diffuse functions (quadruple zeta for CCSD(T)), on ωB97X-D3(BJ) structures, with a shared spin–orbit shift and, unless the value is vertical, zero-point energy. A member may never have been made. Each ion has the lowest form that any start reached. Other isomers weren't searched for, and may lie lower. Thresholds of attachment aren't checked against measurements."], "members": [{"member": "e⁻ + SiHF2Cl → SiF2Cl⁻ + H (X = H)", "ωB97M-V": 1.39, "PBE0-D3(BJ)": 1.4, "r²SCAN-D4": 1.51, "B2GP-PLYP-D3(BJ)": 1.49, "CCSD(T)": 1.54}, {"member": "e⁻ + SiF2ClBr → SiF2Cl⁻ + Br (X = Br)", "ωB97M-V": 1.38, "PBE0-D3(BJ)": 1.54, "r²SCAN-D4": 1.67, "B2GP-PLYP-D3(BJ)": 1.53, "CCSD(T)": 1.52}, {"member": "e⁻ + SiF2ClI → SiF2Cl⁻ + I (X = I)", "ωB97M-V": 0.52, "PBE0-D3(BJ)": 0.73, "r²SCAN-D4": 0.8, "B2GP-PLYP-D3(BJ)": 0.7, "CCSD(T)": 0.64}], "agreement": {"margin": 0.05, "all methods": {"on_each_member's_sign": {"agree": 3, "disagree": 0}, "on_each_pair's_order": {"agree": 2, "disagree": 0, "too_close_to_tell": 1}}, "PBE0-D3(BJ) against ωB97M-V": {"on_each_member's_sign": {"agree": 3, "disagree": 0}, "on_each_pair's_order": {"agree": 2, "disagree": 0, "too_close_to_tell": 1}, "mean_difference": 0.127, "mean_absolute_difference_as_percent_of_the_mean_size": 11.6, "mean_absolute_difference_in_changes_between_members_as_percent_of_their_mean_size": 23.0}, "r²SCAN-D4 against ωB97M-V": {"on_each_member's_sign": {"agree": 3, "disagree": 0}, "on_each_pair's_order": {"agree": 2, "disagree": 0, "too_close_to_tell": 1}, "mean_difference": 0.23, "mean_absolute_difference_as_percent_of_the_mean_size": 21.0, "mean_absolute_difference_in_changes_between_members_as_percent_of_their_mean_size": 19.5}, "B2GP-PLYP-D3(BJ) against ωB97M-V": {"on_each_member's_sign": {"agree": 3, "disagree": 0}, "on_each_pair's_order": {"agree": 2, "disagree": 0, "too_close_to_tell": 1}, "mean_difference": 0.143, "mean_absolute_difference_as_percent_of_the_mean_size": 13.1, "mean_absolute_difference_in_changes_between_members_as_percent_of_their_mean_size": 9.2}, "CCSD(T) against ωB97M-V": {"on_each_member's_sign": {"agree": 3, "disagree": 0}, "on_each_pair's_order": {"agree": 2, "disagree": 0, "too_close_to_tell": 1}, "mean_difference": 0.137, "mean_absolute_difference_as_percent_of_the_mean_size": 12.5, "mean_absolute_difference_in_changes_between_members_as_percent_of_their_mean_size": 3.4}}}]}